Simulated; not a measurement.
{"formula": "Ti5Fe4Au", "space_group": "P4/mmm", "property": "electric field gradients and quadrupole couplings", "method": {"name": "r²SCAN", "program": "dft", "known_error": "These runs use the DFT code's usual PAW data, as the ground state did."}, "notes": ["The gradients are for atoms at rest. Vzz is the tensor's principal value of largest size. A coupling is the size of eQVzz/h, for the isotope's tabulated quadrupole moment Q (Stone, IAEA, INDC(NDS)-0833, 2021). A site's number counts its element's sites in the structure's order.", "Spin–orbit coupling is left out, which can move the gradients at and beside Au. In our tests it moved some heavy elements' by next to nothing, and Bi's in Bi₂Se₃ by over half.", "The gradients are those of the magnetic state, whose order, uneven filling of the orbitals or slight distortion can give a site a gradient or an asymmetry that the structure's symmetry forbids. Where it makes a site's atoms differ, the largest is given. An NQR line leaves out the hyperfine field of that order, which would split it.", "The remaining notes are on the crystal's structure and ground state.", "r²SCAN puts the magnetic metals Cr, Fe and Co too low in energy beside many of their compounds, so one that has been made can seem unstable, most of all where that element is among its competing phases.", "r²SCAN can give a metal moments that are too large, or that the real one lacks, and can choose the wrong order."], "caution": "Some of these results are doubtful; see the notes after them.", "values": {"sites": {"Ti1": {"Vzz_1e21_V_per_m2": 0.02}, "Ti2": {"Vzz_1e21_V_per_m2": -0.27, "asymmetry": 0.0, "isotope": "49Ti", "quadrupole_coupling_size_MHz": 1.61, "highest_NQR_line_MHz": 0.345}, "Ti3": {"Vzz_1e21_V_per_m2": 1.06, "asymmetry": 0.0, "isotope": "49Ti", "quadrupole_coupling_size_MHz": 6.31, "highest_NQR_line_MHz": 1.35}, "Fe1": {"Vzz_1e21_V_per_m2": null}, "Fe2": {"Vzz_1e21_V_per_m2": 0.63, "asymmetry": 0.0}, "Au": {"Vzz_1e21_V_per_m2": -13.9, "asymmetry": 0.0, "Vzz_axis": "along c", "isotope": "197Au", "quadrupole_coupling_size_MHz": 184, "highest_NQR_line_MHz": 92.0}}}, "structure": {"cell": {"a": 3.013, "c": 15.631}, "sites": [["Ti", "1a", 0, 0, 0], ["Ti", "2g", 0, 0, 0.1902], ["Ti", "2g", 0, 0, 0.379], ["Fe", "2h", 0.5, 0.5, 0.0957], ["Fe", "2h", 0.5, 0.5, 0.289], ["Au", "1d", 0.5, 0.5, 0.5]], "relaxed_in": "r²SCAN", "starting_structure": "a calculated one from the Alexandria database"}, "ground_state": {"method": "r²SCAN", "program": "dft", "energy_above_hull_meV_per_atom": 30, "magnetic_order": "antiferromagnetic"}, "notes_on_the_results": {"notes": ["In 10²¹ V/m², Vzz comes out as −0.11 (asymmetry 0.00) at Fe1. That isn't given as a value, since it changes much with the k-points.", "By Löwdin's projections in the DFT code, Au's d orbitals hold 9.59 electrons, and dxy + dx²−y² − (dxz + dyz)/2 − dz² is +0.01, with z along the axis of Vzz. These counts move charge from anions to cations, so they compare only between sites with like neighbours, and to about 0.03 electron. A positive imbalance makes Vzz more positive, but uneven p orbitals, which aren't counted, often outweigh it.", "The gradient at Au is less sure than the known error says. Those of linear gold(I) were 11 to 38% too small, and those of square-planar gold(III) up to 1.9 mm/s off, most of all where the measured one is near zero.", "At Ti1, Ti2, Ti3 and Fe2, a coarser mesh of k-points may change the gradient by up to a quarter, or by 0.04 × 10²¹ V/m² where it is small.", "At Ti1 the asymmetry comes out as 0.00, and 49Ti's coupling and highest NQR line as 0.109 and 0.023 MHz. Only Vzz is given as a value, and it shows only that the gradient is near zero, since in a metal so small a one may be mostly the k-mesh's noise."]}, "run_times": {"this_property": ["r²SCAN single point with electric field gradients (20 atoms, 648 k-points, spin-polarised): 2.3 min on 16 vCPUs (Intel Xeon).", "r²SCAN single point with electric field gradients on a coarser k-mesh as a check (20 atoms, 324 k-points, spin-polarised): 3.5 min on 4 vCPUs (Intel Xeon).", "r²SCAN single point (20 atoms, 338 k-points, spin-polarised): 7.5 min on 16 vCPUs (AMD EPYC).", "Together these used 2.9 vCPU-hours."]}}